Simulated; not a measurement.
{"formula": "K2MgS2", "space_group": "Ibam", "property": "band gap", "method": {"name": "HSE06, without phonons or spin–orbit coupling, but for the values that name the coupling", "program": "dft", "known_error": "In our tests on 150 semiconductors to which it gave 1 to 4 eV, HSE06 missed the measured gap by 0.3 eV on average, and was up to about 1 eV too narrow in ionic ones."}, "notes": ["Coordinates of k are in the reciprocal axes of the conventional cell."], "values": {"band_gap_eV": 3.98, "gap_type": "indirect", "valence_top_at": "zone-boundary point k = (0, 1, 0)", "conduction_bottom_at": "Γ", "least_direct_gap_eV": 4.25, "least_direct_gap_at": "Γ", "band_gap_with_spin_orbit_eV": 3.98}, "structure": {"cell": {"a": 6.902, "b": 12.542, "c": 6.259}, "sites": [["K", "8j", 0.1518, 0.3519, 0], ["Mg", "4a", 0, 0, 0.25], ["S", "8j", 0.1974, 0.1037, 0]], "relaxed_in": "r²SCAN+rVV10", "starting_structure": "a calculated one, made by putting other elements into a structure from the Materials Project or the Crystallography Open Database and relaxing it with the learned potential PET-OMat"}, "ground_state": {"method": "r²SCAN+rVV10", "program": "dft", "energy_above_hull_meV_per_atom": 0, "band_gap_eV": 3.46, "magnetic_order": "none"}, "notes_on_the_results": {"notes": ["Spin–orbit coupling doesn't change the gap in r²SCAN on this structure, and so is taken not to change HSE06's."]}, "run_times": {"this_property": ["HSE06 single point with band energies (10 atoms, 3×3×3 k-mesh, bands at 5 k-points): 11 s on 16 vCPUs (AMD EPYC).", "r²SCAN single point, 2 runs (10 atoms): 6 s (32 k-points) and 15 s (147 k-points) on 4 vCPUs (Intel Xeon).", "r²SCAN single point with band energies, 2 runs (10 atoms, 32 k-points): 7 s (bands at 8 k-points) and 11 s (bands at 61 k-points) on 4 vCPUs (Intel Xeon).", "r²SCAN+SOC single point with band energies (10 atoms, 32 k-points, with a search for the band edges over many further k-points): 9 s on 16 vCPUs (AMD EPYC).", "Together these used 7.9 vCPU-minutes.", "Of these, the runs added for a study of the band edges with spin–orbit coupling (methods run: r²SCAN, r²SCAN+SOC) used 5.0 vCPU-minutes.", "A calculation may also rest on runs that weren't added for it."]}}